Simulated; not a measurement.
{"material": "amorphous SiO₂/largely crystalline HfO₂ with an oxide layer of 75% Li and 25% Sc", "family": "dipole layers between amorphous silica and largely crystalline hafnia", "design": {"dopant": "Li", "codopant": "Sc", "share": 25}, "added_cations_1e14_per_cm2": {"Li": 5.44, "Sc": 1.81}, "method": "Learned potentials made this structure. NEP89 quenched the two films, and PET-MAD relaxed them, and then, with every mass set to 25 u, melted the middle of the stack at 5000 K, held it at 3200 K for 4.5 ps, cooled it to 1400 K in 9 ps and then to 100 K, and relaxed it. r²SCAN at 500 eV (PAW, Γ point, dipole correction) then relaxed it for up to 12 steps, towards 0.12 eV/Å. Atoms tagged 0 stayed where the potentials put them, and those tagged 2 moved as one body. The undoped stacks' and crystalline oxides' values were calculated beforehand in the DFT code, with the same PAW files. A threshold shift is the vacuum step of a blank, which is the same stack with a layer of HfO₂, less this stack's.", "check_against_measurements": "This method missed its check: for six elements, differences between mean shifts were 0.32 V off, where 0.25 was allowed and predicting no change gives 0.44. That supports a large change's direction, and not its size. The other quantities are unchecked. No measured shift was compared for Li. Measured with Sc alone, in other stacks: −0.05 V for a whole film of its oxide, with fixed charge taken out (Adachi et al., ECS Transactions 11(4), 157, 2007).", "limits": "There is no silicon channel, gate metal or fixed charge, and the layer was put at the interface by hand. The potentials have no explicit long-range electrostatics. PET-MAD's energies favour large dipoles more than r²SCAN's do, so it probably exaggerates differences between layers. The slab's free faces can set its gap. The melt's height is fixed by an assumed volume for each oxide, which the added thickness mostly repeats.", "note": "This is one small glass. Its step scatters from glass to glass by 0.6 to 1.2 V, depending on the layer, so only the mean of many is a prediction. A state's shares are as the DFT code divides it among the atoms, and another division would give other shares.", "zero_of_the_shifts": "The blank only adds HfO₂ to HfO₂, which should shift nothing, yet its vacuum step lies 0.26 ± 0.05 V from that of the stack with no layer, for an unknown cause. So the zero of these shifts is unsure by about that much, and those from the blank were mostly more negative than the measured ones.", "threshold_shift_of_all_cells_V": {"mean": -0.676, "standard_error": 0.066, "cells": 127, "mean_from_the_stack_with_no_layer": -0.414}, "r2SCAN": {"vacuum_step_hafnia_less_silica_eV": -1.064, "slab_gap_eV": 4.001, "highest_filled_state_shares": {"Si": 0.03, "O": 0.93, "Hf": 0.01, "Li": 0.04, "Sc": 0.0}, "lowest_empty_state_shares": {"Si": 0.02, "O": 0.2, "Hf": 0.0, "Li": 0.01, "Sc": 0.77}, "threshold_shift_V": -0.177, "largest_force_left_eV_per_angstrom": 0.071, "dopants": {"Li": {"effective_coordination_number": 2.82, "oxygen_bond_angstrom": 1.937, "share_of_its_oxygens_on_Si": 0.81, "share_of_its_oxygens_on_Hf": 0.44}, "Sc": {"effective_coordination_number": 4.11, "oxygen_bond_angstrom": 2.075, "share_of_its_oxygens_on_Si": 0.67, "share_of_its_oxygens_on_Hf": 0.44}}, "Si_O_Si_bridges": 38, "oxygens_on_one_Si": 20, "O_O_bonds": 0}, "structure_from_the_learned_potentials": {"cell_angstrom": [10.5, 10.5, 28.0], "elements": "Si Si O O O O Si Si O Si Si Si O O Si O O O O O Si Si Si O Si Si O O Si Si O Si O O O O O Si Si O O O O O O O O O O O Si O Si O O O Si O O O Si O O O O O O O O Si Si O O O O O Hf Hf Hf O O O Hf O O O O O Hf O Hf O Hf O O O O Hf O O Hf O Hf Hf Hf O O Hf Hf O Hf O O O O O Hf O O O O O Hf Hf Hf O Hf O Hf O O O O O O Hf O O O O O Hf O Hf Li Li O O O O Li O Sc Sc O Li Li Li", "tags": "11101110100010000010101010011111000100001110011001001010010111100110010111211111121212222121212112221222111211222212111221212112221111222222112111111111111111", "positions_angstrom": [[6.074, 9.239, 16.754], [8.142, 1.086, 9.432], [1.942, 5.798, 9.805], [2.651, 1.291, 7.423], [7.868, 6.512, 15.475], [7.14, 9.371, 15.565], [3.846, 8.837, 12.842], [8.625, 1.405, 6.314], [4.897, 7.611, 12.534], [2.862, 2.906, 7.354], [1.826, 6.92, 8.706], [10.411, 3.842, 6.264], [2.735, 8.708, 14.032], [6.499, 3.457, 7.587], [7.624, 4.631, 7.631], [4.256, 3.054, 6.432], [7.015, 5.874, 6.807], [8.949, 10.359, 5.891], [3.264, 1.56, 14.814], [7.37, 8.236, 5.765], [0.116, 10.41, 11.103], [3.783, 0.12, 7.461], [2.838, 4.498, 10.13], [3.461, 9.398, 6.429], [4.286, 1.336, 13.559], [7.291, 8.768, 8.972], [8.755, 1.414, 7.957], [7.074, 1.93, 16.183], [7.144, 2.418, 14.659], [7.958, 4.005, 10.545], [5.818, 1.843, 13.945], [0.27, 6.031, 13.959], [2.096, 7.242, 5.56], [6.136, 8.044, 8.081], [7.091, 1.838, 5.827], [4.23, 4.983, 10.805], [9.135, 4.276, 7.176], [0.604, 6.722, 6.048], [6.324, 7.329, 6.618], [3.176, 3.6, 8.812], [0.555, 3.033, 13.138], [0.633, 0.574, 12.501], [7.52, 2.451, 10.134], [7.843, 4.937, 9.195], [9.776, 2.42, 5.682], [7.256, 7.845, 10.334], [1.633, 8.373, 9.353], [1.421, 3.504, 6.847], [3.222, 7.095, 7.883], [9.493, 4.004, 11.111], [3.409, 7.758, 6.405], [8.639, 8.682, 8.012], [8.351, 4.979, 15.222], [4.869, 7.239, 5.896], [10.29, 8.9, 11.406], [10.0, 7.893, 5.782], [8.78, 8.806, 6.364], [1.463, 0.257, 10.169], [7.026, 10.352, 9.219], [6.867, 4.724, 11.525], [0.423, 4.074, 11.933], [7.14, 4.056, 14.577], [1.721, 3.641, 10.987], [5.224, 0.85, 7.236], [3.758, 9.966, 8.922], [8.435, 1.855, 13.914], [0.653, 5.62, 12.419], [0.204, 5.249, 5.427], [0.657, 6.54, 7.665], [2.55, 9.565, 9.957], [5.748, 2.313, 6.715], [9.349, 0.666, 10.41], [10.016, 7.456, 14.025], [1.182, 2.427, 18.912], [7.958, 2.372, 22.568], [8.576, 7.917, 17.541], [7.694, 1.282, 17.882], [5.016, 3.998, 18.354], [4.404, 7.282, 18.58], [4.683, 10.218, 13.293], [3.172, 7.45, 16.9], [2.708, 5.876, 22.561], [10.329, 7.625, 18.448], [10.4, 2.374, 22.51], [9.626, 4.898, 14.281], [7.96, 5.87, 22.563], [2.702, 9.375, 22.565], [10.354, 7.627, 20.554], [9.105, 7.624, 22.14], [1.037, 5.976, 18.578], [6.518, 9.371, 21.04], [3.868, 2.315, 18.004], [9.106, 0.621, 22.142], [9.034, 5.803, 18.861], [7.631, 4.118, 20.751], [9.842, 10.002, 14.556], [6.334, 10.146, 18.169], [3.852, 0.623, 22.14], [5.104, 0.622, 20.556], [7.633, 0.619, 20.754], [2.277, 5.583, 16.766], [5.104, 7.621, 20.554], [3.852, 7.624, 22.137], [3.854, 4.124, 22.142], [10.336, 1.41, 14.177], [5.918, 7.704, 17.272], [1.506, 5.984, 14.971], [1.268, 5.876, 21.034], [7.51, 6.126, 17.579], [8.766, 4.516, 16.737], [6.518, 5.87, 21.039], [7.632, 7.623, 20.752], [5.104, 4.122, 20.557], [10.355, 0.623, 20.555], [0.803, 9.356, 18.981], [10.401, 5.876, 22.508], [9.163, 8.508, 15.589], [0.571, 1.554, 16.063], [9.145, 10.466, 17.431], [2.382, 7.627, 20.746], [2.383, 0.626, 20.749], [3.589, 5.46, 18.519], [6.517, 2.369, 21.04], [2.438, 2.388, 16.486], [1.266, 9.376, 21.035], [4.591, 9.88, 16.477], [4.23, 0.315, 18.392], [10.396, 9.376, 22.51], [1.269, 2.375, 21.037], [2.707, 2.375, 22.566], [6.359, 2.437, 18.949], [6.108, 5.92, 19.046], [3.709, 9.103, 19.049], [1.062, 3.97, 16.878], [5.143, 9.371, 22.508], [9.105, 4.12, 22.138], [5.149, 2.371, 22.514], [5.151, 5.875, 22.514], [7.953, 9.372, 22.573], [2.383, 4.125, 20.751], [6.114, 4.709, 16.925], [10.181, 4.104, 18.368], [10.355, 4.121, 20.552], [0.339, 0.701, 18.19], [5.117, 3.383, 11.568], [9.048, 7.707, 11.081], [0.5, 8.252, 16.563], [3.161, 9.149, 11.388], [2.357, 0.349, 17.348], [9.231, 2.337, 18.493], [2.057, 1.871, 11.802], [3.873, 2.084, 12.231], [2.475, 9.051, 16.021], [5.743, 6.419, 11.169], [3.56, 4.156, 16.173], [0.441, 8.951, 13.212], [6.472, 10.199, 13.997], [5.241, 4.556, 15.352]]}, "structure_after_r2SCAN": {"cell_angstrom": [10.5, 10.5, 28.0], "elements": "Si Si O O O O Si Si O Si Si Si O O Si O O O O O Si Si Si O Si Si O O Si Si O Si O O O O O Si Si O O O O O O O O O O O Si O Si O O O Si O O O Si O O O O O O O O Si Si O O O O O Hf Hf Hf O O O Hf O O O O O Hf O Hf O Hf O O O O Hf O O Hf O Hf Hf Hf O O Hf Hf O Hf O O O O O Hf O O O O O Hf Hf Hf O Hf O Hf O O O O O O Hf O O O O O Hf O Hf Li Li O O O O Li O Sc Sc O Li Li Li", "tags": "11101110100010000010101010011111000100001110011001001010010111100110010111211111121212222121212112221222111211222212111221212112221111222222112111111111111111", "positions_angstrom": [[6.013, 9.005, 16.569], [8.136, 1.082, 9.426], [1.974, 5.81, 9.811], [2.651, 1.291, 7.423], [7.831, 6.339, 15.311], [7.067, 9.164, 15.38], [3.838, 8.718, 12.749], [8.625, 1.405, 6.314], [4.896, 7.507, 12.446], [2.862, 2.906, 7.354], [1.826, 6.92, 8.706], [10.411, 3.842, 6.264], [2.723, 8.56, 13.916], [6.499, 3.457, 7.587], [7.624, 4.631, 7.631], [4.256, 3.054, 6.432], [7.015, 5.874, 6.807], [8.949, 10.359, 5.891], [3.238, 1.366, 14.65], [7.37, 8.236, 5.765], [0.099, 10.348, 11.02], [3.783, 0.12, 7.461], [2.837, 4.485, 10.127], [3.461, 9.398, 6.429], [4.257, 1.19, 13.394], [7.291, 8.768, 8.972], [8.755, 1.414, 7.957], [7.123, 1.726, 15.927], [7.132, 2.286, 14.423], [7.958, 3.973, 10.525], [5.769, 1.763, 13.755], [0.249, 5.932, 13.838], [2.096, 7.242, 5.56], [6.136, 8.044, 8.081], [7.091, 1.838, 5.827], [4.24, 4.927, 10.8], [9.135, 4.276, 7.176], [0.604, 6.722, 6.048], [6.324, 7.329, 6.618], [3.176, 3.6, 8.812], [0.543, 2.891, 13.022], [0.668, 0.406, 12.447], [7.483, 2.437, 10.106], [7.843, 4.937, 9.195], [9.776, 2.42, 5.682], [7.252, 7.825, 10.316], [1.603, 8.387, 9.286], [1.421, 3.504, 6.847], [3.222, 7.095, 7.883], [9.5, 3.939, 11.033], [3.409, 7.758, 6.405], [8.639, 8.682, 8.012], [8.33, 4.824, 15.028], [4.869, 7.239, 5.896], [10.219, 8.841, 11.253], [10.0, 7.893, 5.782], [8.78, 8.806, 6.364], [1.448, 0.24, 10.115], [7.026, 10.352, 9.219], [6.884, 4.683, 11.516], [0.42, 3.982, 11.862], [7.117, 3.918, 14.379], [1.718, 3.587, 10.916], [5.224, 0.85, 7.236], [3.758, 9.966, 8.922], [8.4, 1.751, 13.627], [0.69, 5.526, 12.321], [0.204, 5.249, 5.427], [0.657, 6.54, 7.665], [2.535, 9.548, 9.917], [5.748, 2.313, 6.715], [9.35, 0.695, 10.406], [9.985, 7.347, 13.889], [1.166, 2.159, 18.7], [7.953, 2.1, 22.367], [8.553, 7.691, 17.403], [7.672, 1.045, 17.634], [5.013, 3.742, 18.155], [4.382, 7.022, 18.397], [4.693, 10.086, 13.169], [3.152, 7.195, 16.744], [2.703, 5.605, 22.361], [10.32, 7.372, 18.257], [10.394, 2.103, 22.31], [9.598, 4.786, 14.08], [7.955, 5.599, 22.362], [2.696, 9.104, 22.365], [10.348, 7.356, 20.354], [9.099, 7.352, 21.94], [1.022, 5.717, 18.392], [6.512, 9.1, 20.84], [3.853, 2.062, 17.839], [9.1, 0.349, 21.942], [9.016, 5.541, 18.673], [7.626, 3.847, 20.551], [9.667, 9.883, 14.364], [6.306, 9.928, 17.96], [3.846, 0.351, 21.94], [5.098, 0.35, 20.356], [7.628, 0.348, 20.554], [2.272, 5.327, 16.615], [5.099, 7.349, 20.353], [3.846, 7.353, 21.937], [3.849, 3.852, 21.942], [10.276, 1.255, 14.034], [5.896, 7.475, 17.105], [1.462, 5.843, 14.868], [1.263, 5.605, 20.834], [7.494, 5.904, 17.402], [8.765, 4.306, 16.517], [6.513, 5.599, 20.839], [7.627, 7.351, 20.552], [5.098, 3.85, 20.357], [10.35, 0.351, 20.354], [0.778, 9.099, 18.797], [10.395, 5.604, 22.307], [9.112, 8.388, 15.471], [0.55, 1.307, 15.897], [9.111, 10.2, 17.189], [2.376, 7.356, 20.546], [2.378, 0.354, 20.549], [3.574, 5.195, 18.357], [6.512, 2.097, 20.84], [2.418, 2.153, 16.341], [1.26, 9.105, 20.835], [4.528, 9.633, 16.313], [4.203, 0.065, 18.244], [10.391, 9.105, 22.31], [1.263, 2.104, 20.837], [2.701, 2.104, 22.366], [6.36, 2.18, 18.736], [6.093, 5.657, 18.851], [3.695, 8.844, 18.876], [1.04, 3.727, 16.689], [5.137, 9.1, 22.308], [9.1, 3.849, 21.938], [5.143, 2.1, 22.314], [5.145, 5.604, 22.313], [7.948, 9.1, 22.373], [2.377, 3.853, 20.551], [6.104, 4.47, 16.731], [10.153, 3.85, 18.17], [10.349, 3.85, 20.352], [0.31, 0.435, 17.983], [5.095, 3.272, 11.493], [9.014, 7.586, 11.064], [0.465, 8.097, 16.399], [3.131, 9.051, 11.317], [2.327, 0.105, 17.191], [9.212, 2.072, 18.272], [2.014, 1.784, 11.706], [3.832, 1.928, 12.063], [2.457, 8.827, 15.898], [5.767, 6.35, 11.105], [3.551, 3.909, 16.009], [0.357, 8.846, 13.071], [6.509, 10.062, 13.804], [5.208, 4.347, 15.166]]}, "run_times": ["melt and quench of 2 cells with the learned potential PET-MAD, 64 runs (158 atoms): 2,094 to 6,253 s each on 4 vCPUs (AMD EPYC, Intel Xeon).", "r²SCAN relaxation, 127 runs (158 atoms): 86 to 1,004 s each on 16 vCPUs (AMD EPYC, Intel Xeon).", "HSE06 single point, 4 runs (158 atoms): 359 to 595 s each on 16 vCPUs (AMD EPYC, Intel Xeon)."]}